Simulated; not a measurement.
{"formula": "Mn3Co3Ga2", "space_group": "Pmmm", "property": "magnetic moments under pressure", "method": {"name": "r²SCAN, from cells of slightly less and more volume with the shape and atoms relaxed, at 0 K", "program": "dft", "known_error": "In our tests of r²SCAN on three strongly magnetic metals, the net moment's fall with pressure was within 12% of the measured one in two of them, but three times too small in YFe₂, and in 29 crystals whose d ln m/d ln V was 1 or more, another meta-GGA found no magnetic order in half, and typically differed by a factor of two in the rest."}, "notes": ["r²SCAN can give V, Cr or Mn moments that are too large, or that the real metal lacks, and may then make it far too soft. In one test, on ten metals in which a third or more of the atoms were of those elements and had at least 1 μB, three bulk moduli were 24 to 43% below the measured ones, and the rest within 18%.", "The remaining notes are on the crystal's structure and ground state.", "r²SCAN puts the magnetic metals Cr, Fe and Co too low in energy beside many of their compounds, so one that has been made can seem unstable, most of all where that element is among its competing phases.", "r²SCAN can give a metal moments that are too large, or that the real one lacks, and can choose the wrong order.", "r²SCAN's large moments on Mn made several metals' volumes over 5% too large in our tests."], "caution": "The crystal's structure or ground state is in some doubt; see the notes after the results.", "structure": {"cell": {"a": 3.832, "b": 3.508, "c": 7.598}, "sites": [["Mn", "1a", 0, 0, 0], ["Mn", "2s", 0.5, 0, 0.2618], ["Co", "1c", 0, 0, 0.5], ["Co", "1f", 0.5, 0.5, 0], ["Co", "1h", 0.5, 0.5, 0.5], ["Ga", "2r", 0, 0.5, 0.2572]], "relaxed_in": "r²SCAN", "starting_structure": "a calculated one from the Alexandria database"}, "values": {"log_moment_slope_with_log_volume": 0.96, "hydrostatic_bulk_modulus_GPa": 103}, "ground_state": {"method": "r²SCAN", "program": "dft", "energy_above_hull_meV_per_atom": 41, "magnetic_order": "ferromagnetic", "kind_of_order_is_decided_in_this_method": false}, "notes_on_the_results": {"notes": ["With 2% less and more volume (steps of 0.02 in ln V), and the shape and atoms relaxed, in the same magnetic order, the pressure changes by +2.17 and −1.93 GPa, which is a bulk modulus of 103 GPa. Each 1% of volume changes a by 0.47%, b by −0.07% and c by 0.60%.", "The integral of the spin density's size, which is 2.12 μB per atom, changes by −1.95% when squeezed and by +1.87% when stretched, so d ln m/d ln V is 0.96. The net moment changes by −0.327 and +0.326 μB per formula unit.", "The remaining notes are on the crystal's structure and ground state.", "The crystal's relaxation moved far from the starting structure.", "The magnetic order is undecided, since the lowest states are too close to rank with confidence."]}, "run_times": {"this_property": ["r²SCAN relaxation in a fixed cell, 8 runs (8 atoms, 880 k-points, spin-polarised): from 15 s (1 step) to 37 s (4 steps) on 16 vCPUs (AMD EPYC), summing to 3.6 min."]}}